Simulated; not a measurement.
{"formula": "Sn3TeSe8", "space_group": "R-3m", "property": "point defect", "of": {"defect": "interstitial Se"}, "method": {"name": "r²SCAN+rVV10 supercell at one k-point, searched from several starting structures in PBEsol, corrected for its size, and set against HSE06's band edges", "program": "VASP 6.6.1, with our DFT code for the band edges and the permittivity, and pydefect 0.10.1 for the correction", "known_error": "This sort of defect wasn't checked systematically, but donors' levels deeper than 0.1 eV were 0.4 eV from measured ones on average, and anion vacancies' 0.6 eV; formation energies were 0.5 eV off for Schottky and Frenkel pairs, nearly all in halides, and a like calculation of neutral oxygen vacancies was 0.8 eV off; those tests had no host whose gap r²SCAN closes."}, "caution": "Some of these results are doubtful; see the notes after them.", "values": {"host_band_gap_eV": 0.3, "stable_charges": [0], "transition_levels": [], "formation_energy_with_fermi_level_at_valence_band_top_eV": {"+2": 1.22, "+1": 1.26, "0": 1.08}, "formation_energy_with_fermi_level_in_mid_gap_eV": 1.08, "growth_for_these_energies": {"favours_the_defect": "most", "chemical_potentials_from_elements_at_0_K_eV": {"Se": 0.0}, "in_equilibrium_with": ["the phases into which the crystal would decompose, in its place", "elemental Se"]}, "opposite_growth": {"chemical_potentials_from_elements_at_0_K_eV": {"Se": -0.02}, "in_equilibrium_with": ["the phases into which the crystal would decompose, in its place", "elemental Te", "solid TeSe₂ from the Materials Project"], "adds_to_formation_energy_eV": 0.02}}, "structure": {"cell": {"a": 7.705, "c": 18.905}, "sites": [["Sn", "9d", 0.5, 0, 0.5], ["Te", "3b", 0, 0, 0.5], ["Se", "6c", 0, 0, 0.2492], ["Se", "18h", 0.1618, 0.8382, 0.0815]], "relaxed_in": "r²SCAN+rVV10", "starting_structure": "a calculated one from the Alexandria database"}, "ground_state": {"method": "r²SCAN+rVV10", "program": "our DFT code", "energy_above_hull_meV_per_atom": 14, "magnetic_order": "none"}, "notes_on_the_results": {"notes": ["Charges from +2 to −2 were calculated, in a supercell of 48 atoms whose images lie 10.9 Å apart. There, at one mean-value k-point, away from Γ, VASP relaxed 17 defect structures with PBEsol, and then, with r²SCAN+rVV10, the best at each charge that the defect held. A relaxation stops, often at its first step in the second functional, once it is predicted to gain under 4 meV more in the first or 8 meV in the second, and that gain is counted. One that runs out of steps may have up to 50 meV left. The size correction (after Kumagai and Oba) uses a static permittivity of 7 to 35 by axis, from our DFT code's perturbation theory with r²SCAN. That functional gives this crystal next to no gap, so the permittivity is a rough one, from a coarse k-mesh that avoids the points of high symmetry.", "Aligned by the mean electrostatic potential, HSE06's valence-band top lies 0.13 eV below r²SCAN+rVV10's, and its conduction-band bottom 0.17 eV above r²SCAN+rVV10's, whose gap is 0.01 eV with the supercell's settings. Since its bands meet or nearly do, r²SCAN+rVV10's edges needn't be the same states as HSE06's, so whatever rests on them is rough. Spin–orbit coupling is left out, and may narrow that gap by up to a few tenths of an eV. Unless it is said below, a deep level stays put while those edges move, so its depth changes by that edge's shift.", "The defect is neutral at every Fermi level, with no level in the gap. No positive state was found to be stable in the gap (though the crossing (+2/0) lies only 0.07 eV inside the valence band).", "At a charge of 0, it has 1 Se at 2.25 Å and 1 Sn at 2.65 Å, and one Se atom has moved 1.0 Å away from it.", "At a charge of +2 it or the atoms near it can rearrange, but the best such structure that was found misses being stable by 0.13 eV where it comes nearest: it has 6 Se at 2.65 to 2.76 Å.", "These energies put the crystal 14 meV per atom above its competing phases of other formulas, which is within the functional's error, so it is taken as level with them, which narrows the chemical potentials' range or fixes them.", "At a charge of +1, where it isn't stable, the last carriers may be the band's own, which only so small a cell holds near the defect. Only its likeliest places were calculated, so a lower one may have been missed. Only the nearest neighbours are listed, so longer bonds may be left out.", "The remaining notes are on the crystal's structure and ground state.", "The crystal's relaxation began in space group C2/m with 12 atoms in the primitive cell, and ended within 0.03 Å of the higher symmetry of space group R-3m.", "The ground state's bands, in r²SCAN+rVV10, touch or overlap only slightly, and that functional can close a real gap."]}, "run_times": {"this_property": ["Our DFT code, r²SCAN single point, 2 runs (12 atoms): 13 s (3×3×3 k-mesh) and 33 s (5×5×5 k-mesh) on 4 vCPUs (Intel Xeon).", "Our DFT code, r²SCAN single point (12 atoms, 300 k-points): 24 s on 16 vCPUs (Intel Xeon).", "Our DFT code, r²SCAN single point with band energies, 3 runs (12 atoms, 5×5×5 k-mesh): from 11 s (bands at 30 k-points) to 26 s (bands at 240 k-points) on 16 vCPUs (Intel Xeon), summing to 50 s.", "Our DFT code, r²SCAN single point with band energies (12 atoms, 4×4×4 k-mesh, bands at 4 k-points): 20 s on 4 vCPUs (Intel Xeon).", "Our DFT code, HSE06 single point with band energies (12 atoms, 48 k-points, bands at 2 k-points): 3.5 min on 16 vCPUs (Intel Xeon).", "Our DFT code, r²SCAN DFPT permittivity and Born charges with their ground state (12 atoms, 3×3×3 k-mesh): 4.4 min on 16 vCPUs (Intel Xeon).", "Our DFT code, r²SCAN DFPT Γ-point phonons with their ground state (12 atoms, 3×3×3 k-mesh): 14 min on 16 vCPUs (Intel Xeon).", "pydefect, finite-size charge corrections, 13 runs: 2 to 3 s each on 4 vCPUs, summing to 31 s.", "Its runs, timed or not, include those on the perfect crystal, and any on an element, but not those behind its hull of competing phases."]}}